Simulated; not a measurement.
{"title": "Si₂H₆(g) → Si₂H₅* + H*, at the two atoms of one dimer (bare Ge and bare Ge) on Si(001)-2×1, with its top layer of Ge", "sort": "dissociative adsorption", "process": "epitaxy on Si from the vapour, or its doping, pretreatment or contamination", "equation": "Si₂H₆(g) → Si₂H₅* + H*", "surface": "Si(001)-2×1, with its top layer of Ge: rows of dimers, eight to a cell. It is clean. The site is the two atoms of one dimer (Ge and Ge), which are bare. In the equation, * marks a group on the surface.", "molecules": ["disilane"], "series": [{"series": "dissociative adsorption, as the top layers change (reaction: Si₂H₆(g) → Si₂H₅* + H*; crystal: Si; face: (001)-2×1; cover of the other sites: none; site: the two atoms of one dimer)", "what_changes": "the top layers", "here": "with its top layer of Ge, at the two atoms of one dimer (bare Ge and bare Ge)"}, {"series": "dissociative adsorption, as the reaction changes (crystal: Si; face: (001)-2×1; cover of the other sites: none; top layers: with its top layer of Ge; at the two atoms of one dimer (bare Ge and bare Ge))", "what_changes": "the reaction", "here": "Si₂H₆(g) → Si₂H₅* + H*"}], "method": {"slab": "The slab has 7 atomic layers, and was built at the bulk's r²SCAN+rVV10 lattice constants. Its lowest two layers are held, as is the underside's ending of H. The top's reconstruction and cover were chosen, and weren't tested against others. For this record DFT relaxed all but the 64 held atoms of the slab's 144 (Ge₁₆Si₉₆H₃₂), in a periodic cell of 15.37 by 15.37 Å at 90° (2.36 nm²) that is 27.5 Å high.", "dft": "Plane-wave PAW DFT in our DFT code, with a cutoff of 510 eV (around which the plane waves fade out), the single k-point (0.25, 0.25), Gaussian smearing of 0.02 eV and a dipole correction. Each gas is one molecule in a box, at the same cutoff. Structures were converged on r²SCAN+rVV10's own forces, to 0.03 eV/Å unless a doubt says otherwise, by our optimiser, in which a learned potential only chooses the next point. Each energy is then a single point with a search for lower electronic states, magnetic ones included. The values in HSE06-D3(BJ), rev-vdW-DF2 and RPBE are such single points on r²SCAN+rVV10's structures, and not those methods' own minima or saddles. RPBE has no dispersion term, so can put a state that dispersion binds, as it does a large adsorbed molecule, far too high.", "search": "Paths were searched with the potential PET-MAD (PET-MAD-S 1.6, learned from r²SCAN without spin), with D3(BJ) added. From 2 choices of reacting atoms it relaxed 220 poses with the bonds half made, tried to climb from 39 of them to saddles, and drove the bonds from 20 other starts, and found 13 paths, repeats included. Some of those tries were on this slab with its other bare atoms of group IV capped by H, since the potential can let them catch the fragments. A saddle from there was only a first guess on the bare slab. 3 of the lowest paths were then tried in DFT. The record gives one that runs downhill from the gas if there is one, and otherwise the lowest, preferring those without side reactions. Each saddle has a negative curvature in DFT, and was followed down on both sides. A lower path, or another reaction altogether, may exist. Any barrier between the gas and the path's start wasn't searched for in DFT.", "zero_point_terms": "They are harmonic, from the vibrations of 14 atoms at and around the reacting bonds, with all the others held. Each is for r²SCAN+rVV10's own states, and needn't suit a method whose value is between others.", "warnings": "The optimiser's points go through the program's interface for dynamics, which can warn of a trajectory's energy whenever the search jumps to an unrelated structure. A real change of electronic state at a given structure shows against its single point, and is then listed as a doubt."}, "known_errors": ["This sort of step missed our check against measurements. Against 3 measured activation energies of hydrides' and HCl's sticking on Si(001) and Ge(001), with zero-point terms added and the lowest of our mechanisms for each, r²SCAN+rVV10 was off by 0.33 eV on average (98% of their mean size), and too low in each. On the same structures the error was 0.26 eV (77%) in HSE06-D3(BJ), 0.21 eV (62%) in rev-vdW-DF2, 0.19 eV (57%) in RPBE. An apparent activation energy of sticking is only a rough measure of the saddle's energy from the gas.", "In 94 random steps of this kind, a second search with two to four times the tries found a path more than 0.1 eV lower, or one with no barrier, in 6, where barriers averaged 1.0 eV. Six slower ones hadn't ended, and neither search can find a mechanism that wasn't among its routes.", "On our structures, mostly of non-metals, VASP's single points repeated 133 of r²SCAN+rVV10's barriers to 0.008 eV on average (1% of their mean size), and 159 reaction energies to 0.012 eV (1%). A finer k-mesh moved such values by under 0.01 eV on average (under 1%), and by 0.17 eV at most.", "Energies are electronic ones, extrapolated to no smearing, with no zero-point, thermal or entropy terms and no spin–orbit coupling. They hold for this slab and coverage, and the slab's size wasn't varied for this case."], "reacting_bonds": {"site_and_mechanism": "Si₂H₅ goes to a surface Ge atom and H to the other", "bonds_to_form": ["Si146–Ge12", "H147–Ge11"], "bonds_to_break": ["Si146–H147"]}, "outcome": "One saddle was found on the path.", "values": [{"quantity": "barrier", "definition": "The energy of the saddle less that of the adsorbed complex. The path itself starts 0.09 eV above the latter, and no barrier between those two was calculated.", "eV": {"r²SCAN+rVV10": 0.5, "HSE06-D3(BJ)": 0.58, "rev-vdW-DF2": 0.61, "RPBE": 0.54}, "agreement": "The slab's 3 methods with dispersion span 0.11 eV, or 22% of r²SCAN+rVV10's value.", "zero_point_term_to_add_eV": {"r²SCAN+rVV10": -0.04}}, {"quantity": "saddle's energy from the gas", "definition": "The energy of the saddle less that of the reactants apart. It's negative where the saddle lies below the gas's level.", "eV": {"r²SCAN+rVV10": -0.07, "HSE06-D3(BJ)": -0.16, "rev-vdW-DF2": 0.09, "RPBE": 0.73}, "agreement": "The slab's 3 methods with dispersion disagree on the sign, and span 0.25 eV. RPBE, without dispersion, has the opposite sign to r²SCAN+rVV10.", "zero_point_term_to_add_eV": {"r²SCAN+rVV10": -0.02}}, {"quantity": "reverse barrier", "definition": "The energy of the saddle less that of the path's end.", "eV": {"r²SCAN+rVV10": 1.77, "HSE06-D3(BJ)": 1.85, "rev-vdW-DF2": 1.6, "RPBE": 1.52}, "agreement": "The slab's 3 methods with dispersion span 0.25 eV, or 14% of r²SCAN+rVV10's value.", "zero_point_term_to_add_eV": {"r²SCAN+rVV10": -0.04}}, {"quantity": "largest rise", "definition": "Each method's own largest rise from one state to a later one, between the reactants and the products, among the states that it calculated. In r²SCAN+rVV10 it's from the adsorbed complex to the saddle.", "eV": {"r²SCAN+rVV10": 0.5, "HSE06-D3(BJ)": 0.58, "rev-vdW-DF2": 0.61, "RPBE": 0.73}, "agreement": "The slab's 3 methods with dispersion span 0.11 eV, or 22% of r²SCAN+rVV10's value.", "zero_point_term_to_add_eV": {"r²SCAN+rVV10": -0.04}}, {"quantity": "adsorption energy", "definition": "The energy of the adsorbed complex less that of the reactants apart. It's negative where the gas binds, before it reacts. Only places near the reacting sites were searched.", "eV": {"r²SCAN+rVV10": -0.57, "HSE06-D3(BJ)": -0.75, "rev-vdW-DF2": -0.52, "RPBE": 0.2}, "agreement": "The slab's 3 methods with dispersion agree on the sign, and span 0.23 eV, or 40% of r²SCAN+rVV10's value. RPBE, without dispersion, has the opposite sign to r²SCAN+rVV10.", "zero_point_term_to_add_eV": {"r²SCAN+rVV10": 0.02}}, {"quantity": "reaction energy", "definition": "The energy of the path's end less that of the reactants apart. It's negative where the step releases energy. The product is the minimum in which this path ends, and may not be the lowest.", "eV": {"r²SCAN+rVV10": -1.84, "HSE06-D3(BJ)": -2.01, "rev-vdW-DF2": -1.51, "RPBE": -0.78}, "agreement": "The slab's 3 methods with dispersion agree on the sign, and span 0.50 eV, or 27% of r²SCAN+rVV10's value. RPBE, without dispersion, has the same sign as r²SCAN+rVV10.", "zero_point_term_to_add_eV": {"r²SCAN+rVV10": 0.02}}], "rate_constants": {"about": "log₁₀ of rates in s⁻¹ over one saddle at one site, by harmonic transition-state theory. Each takes its method's energies, and r²SCAN+rVV10's quantum vibrations of the atoms that the zero-point terms cover, with those under 50 cm⁻¹ raised to that. The spread is that of the methods with dispersion. It isn't the whole error, since tunnelling, other paths, anharmonic motion and the other atoms' entropy are left out. None is given where a barrier is too low for the theory, or from a molecule that the method binds by under 3kT. They haven't been checked against measurements, and aren't rates of growth or etching.", "tables": [{"of": "From the gas over the saddle. It's for a free site and an ideal gas at 1 Torr, and holds while adsorbed molecules mostly desorb again. None is given where they would mostly fill the site.", "rates": [{"celsius": 400, "log10_per_second": {"r²SCAN+rVV10": 1.8, "HSE06-D3(BJ)": 2.5, "rev-vdW-DF2": 0.6, "RPBE": -4.2}, "spread_in_decades": 1.9}, {"celsius": 600, "log10_per_second": {"r²SCAN+rVV10": 1.8, "HSE06-D3(BJ)": 2.4, "rev-vdW-DF2": 0.9, "RPBE": -2.8}, "spread_in_decades": 1.5}, {"celsius": 800, "log10_per_second": {"r²SCAN+rVV10": 1.9, "HSE06-D3(BJ)": 2.3, "rev-vdW-DF2": 1.1, "RPBE": -1.9}, "spread_in_decades": 1.2}, {"celsius": 1000, "log10_per_second": {"r²SCAN+rVV10": 1.9, "HSE06-D3(BJ)": 2.3, "rev-vdW-DF2": 1.3, "RPBE": -1.2}, "spread_in_decades": 1.0}]}, {"of": "From the adsorbed complex over the saddle. The molecule can desorb instead, so this doesn't rank gases by how readily they react.", "rates": [{"celsius": 400, "log10_per_second": {"r²SCAN+rVV10": 8.5, "HSE06-D3(BJ)": 7.8, "rev-vdW-DF2": 7.7, "RPBE": null}, "spread_in_decades": 0.8}, {"celsius": 600, "log10_per_second": {"r²SCAN+rVV10": 9.3, "HSE06-D3(BJ)": 8.8, "rev-vdW-DF2": 8.6, "RPBE": null}, "spread_in_decades": 0.7}, {"celsius": 800, "log10_per_second": {"r²SCAN+rVV10": 9.8, "HSE06-D3(BJ)": 9.4, "rev-vdW-DF2": 9.3, "RPBE": null}, "spread_in_decades": 0.5}, {"celsius": 1000, "log10_per_second": {"r²SCAN+rVV10": 10.1, "HSE06-D3(BJ)": 9.8, "rev-vdW-DF2": 9.7, "RPBE": null}, "spread_in_decades": 0.4}]}, {"of": "Backwards from the path's end over the saddle.", "rates": [{"celsius": 400, "log10_per_second": {"r²SCAN+rVV10": 0.1, "HSE06-D3(BJ)": -0.5, "rev-vdW-DF2": 1.4, "RPBE": 1.9}, "spread_in_decades": 1.9}, {"celsius": 600, "log10_per_second": {"r²SCAN+rVV10": 3.1, "HSE06-D3(BJ)": 2.6, "rev-vdW-DF2": 4.1, "RPBE": 4.5}, "spread_in_decades": 1.5}, {"celsius": 800, "log10_per_second": {"r²SCAN+rVV10": 5.0, "HSE06-D3(BJ)": 4.6, "rev-vdW-DF2": 5.8, "RPBE": 6.1}, "spread_in_decades": 1.2}, {"celsius": 1000, "log10_per_second": {"r²SCAN+rVV10": 6.3, "HSE06-D3(BJ)": 5.9, "rev-vdW-DF2": 6.9, "RPBE": 7.2}, "spread_in_decades": 1.0}]}]}, "notes": ["HSE06-D3(BJ)'s values are less sure, since the program warned of the path's end (dispersion reference change)."], "states": {"about": "All of these are r²SCAN+rVV10's, unless a key names another method. An atom's number is its place in the cell, and a bonded neighbour is any atom within about 1.3 times the sum of the covalent radii, which at a saddle can be a mere contact. Energies count from the surface before the step, with any arriving gas far away. An imaginary wavenumber is from DFT's curvature along a direction that the optimiser's model gave, so its size is a lower limit. Stiff vibrations are the harmonic ones above 1300 cm⁻¹, of the atoms around the reacting bonds alone. Bader's charges are left out where their basins were doubtful, and on a slab with covalent bonds between like atoms, where their signs can mislead. Löwdin's are on another scale, and are too positive by the electrons that their orbitals miss, as their mean shows. A slab's gap and edges are those of the whole thin slab at its k-points, surface states and underside included, so they aren't the material's own. Those points omit Γ, so they can overstate even the slab's gap, and serve only to compare states. Where a molecule has no bound empty level, its LUMO is a state of its box. The dipole is the whole cell's, and is positive where its positive end is on top.", "in_order": [{"state": "the surface before the step", "is": "a minimum", "bonded_neighbours_Å": {"Ge11": "Si23 2.37, Si27 2.37, Ge12 2.52", "Ge12": "Si24 2.45, Si28 2.46, Ge11 2.52"}, "loewdin_charges_e": {"Ge11": 0.19, "Ge12": -0.14, "mean of all atoms": 0.04}, "gap_eV": {"r²SCAN+rVV10": 0.88, "HSE06-D3(BJ)": 1.3}, "band_edges_from_the_vacuum_eV": {"r²SCAN+rVV10": {"highest_filled": -5.35, "lowest_empty": -4.47}, "HSE06-D3(BJ)": {"highest_filled": -5.51, "lowest_empty": -4.21}}, "dipole_e_Å": -0.07}, {"state": "the arriving gas", "is": "a molecule of Si₂H₆", "lengths_Å": {"Si146–H147": 1.48}, "stiff_vibrations_per_cm": [2209, 2214, 2215, 2216, 2224, 2225], "bonded_neighbours_Å": {"Si146": "H149 1.48, H148 1.48, H147 1.48, Si145 2.34", "H147": "Si146 1.48"}, "loewdin_charges_e": {"Si146": 0.4, "H147": -0.07, "mean of all atoms": 0.05}, "homo_lumo_gap_eV": {"r²SCAN+rVV10": 7.19, "HSE06-D3(BJ)": 7.45}}, {"state": "the adsorbed complex", "is": "a minimum off the path, the lowest that was found with the gas whole, which may lie at another site", "energy_eV": -0.57, "lengths_Å": {"Si146–H147": 1.54, "H147–Ge11": 1.95, "Si146–Ge11": 3.27}, "stiff_vibrations_per_cm": [1895, 2200, 2214, 2221, 2223, 2244], "bonded_neighbours_Å": {"Ge11": "H147 1.95, Si27 2.38, Si23 2.39, Ge12 2.55", "Si146": "H149 1.48, H148 1.48, H147 1.54, Si145 2.34", "H147": "Si146 1.54, Ge11 1.95"}, "loewdin_charges_e": {"Ge11": 0.16, "Si146": 0.47, "H147": -0.08, "mean of all atoms": 0.04}, "gap_eV": {"r²SCAN+rVV10": 0.9, "HSE06-D3(BJ)": 1.31}, "dipole_e_Å": 0.2}, {"state": "the path's start", "is": "a minimum", "energy_eV": -0.48, "lengths_Å": {"Si146–Ge12": 3.64, "H147–Ge11": 1.96, "Si146–H147": 1.54}}, {"state": "the saddle", "is": "a saddle", "energy_eV": -0.07, "lengths_Å": {"Si146–Ge12": 2.78, "H147–Ge11": 1.67, "Si146–H147": 1.76}, "angles_deg": {"H147–Si146–Ge12": 79, "Si146–H147–Ge11": 122}, "imaginary_wavenumber_per_cm": 206, "stiff_vibrations_per_cm": [1573, 1994, 2117, 2194, 2213, 2221], "bonded_neighbours_Å": {"Ge11": "H147 1.67, Si23 2.38, Si27 2.39, Ge12 2.52", "Ge12": "Si24 2.40, Si28 2.42, Si146 2.78, Ge11 2.52", "Si146": "H149 1.48, H148 1.50, H147 1.76, Si145 2.34, Ge12 2.78", "H147": "Ge11 1.67, Si146 1.76"}, "loewdin_charges_e": {"Ge11": 0.11, "Ge12": -0.21, "Si146": 0.44, "H147": -0.05, "mean of all atoms": 0.04}, "gap_eV": {"r²SCAN+rVV10": 0.93, "HSE06-D3(BJ)": 1.31}, "dipole_e_Å": 0.1}, {"state": "the path's end", "is": "a minimum", "energy_eV": -1.84, "lengths_Å": {"Si146–Ge12": 2.38, "H147–Ge11": 1.54, "Si146–H147": 4.01}, "stiff_vibrations_per_cm": [1872, 2048, 2180, 2190, 2207, 2218], "bonded_neighbours_Å": {"Ge11": "H147 1.54, Si23 2.39, Si27 2.39, Ge12 2.50", "Ge12": "Si146 2.38, Si24 2.39, Si28 2.39, Ge11 2.50", "Si146": "H148 1.49, H149 1.49, Si145 2.34, Ge12 2.38", "H147": "Ge11 1.54"}, "loewdin_charges_e": {"Ge11": 0.06, "Ge12": -0.07, "Si146": 0.29, "H147": -0.02, "mean of all atoms": 0.04}, "gap_eV": {"r²SCAN+rVV10": 0.91, "HSE06-D3(BJ)": 1.32}, "dipole_e_Å": 0.16}]}, "structures": {"about": "Positions in Å of the reacting groups and the atoms that hold them, with the vacuum along +z. The slab is periodic in its plane, so two bonded atoms may be printed a cell apart. The minima and saddles are r²SCAN+rVV10's.", "the path's start": "Ge11 8.57 7.67 14.68; Ge12 11.02 7.71 15.37; Si23 7.78 5.62 13.75; Si24 11.46 5.90 13.79; Si27 7.77 9.73 13.80; Si28 11.45 9.50 13.77; Si145 9.97 5.92 18.34; Si146 8.34 7.53 17.82; H147 7.75 7.32 16.42; H148 7.14 7.44 18.69; H149 8.85 8.92 17.83; H150 10.58 5.29 17.14; H151 11.02 6.59 19.14; H152 9.33 4.86 19.17", "the saddle": "Ge11 8.44 7.67 14.74; Ge12 10.91 7.64 15.17; Si23 7.77 5.61 13.74; Si24 11.44 5.83 13.69; Si27 7.77 9.76 13.79; Si28 11.46 9.54 13.78; Si145 11.10 5.56 17.88; Si146 9.49 7.21 17.51; H147 8.17 7.55 16.39; H148 8.28 6.82 18.31; H149 9.91 8.54 18.02; H150 11.34 4.71 16.66; H151 12.38 6.25 18.19; H152 10.74 4.60 18.96", "the path's end": "Ge11 8.28 7.67 14.97; Ge12 10.78 7.67 15.02; Si23 7.78 5.67 13.78; Si24 11.41 5.80 13.67; Si27 7.79 9.69 13.80; Si28 11.44 9.58 13.75; Si145 12.29 5.02 17.28; Si146 11.73 7.30 17.16; H147 7.80 7.67 16.44; H148 10.82 7.68 18.27; H149 13.02 8.04 17.33; H150 11.20 4.17 16.60; H151 13.52 4.75 16.50; H152 12.40 4.45 18.64"}, "run_times": ["relaxations with the learned potential PET-MAD and D3(BJ) (144 atoms): 23 s on 8 vCPUs (Intel Xeon).", "r²SCAN+rVV10 relaxation in our DFT code, with the learned potential PET-MAD choosing the steps, 5 runs (144 to 152 atoms): 54 to 167 s each on 16 vCPUs (AMD EPYC).", "r²SCAN+rVV10 single point in our DFT code, with a search for lower electronic states, 8 runs (144 to 152 atoms): 71 to 134 s each on 16 vCPUs (AMD EPYC).", "search for the step's paths with the learned potential PET-MAD and D3(BJ), 2 runs (152 to 166 atoms): 2,546 to 3,345 s each on 16 vCPUs (AMD EPYC).", "r²SCAN+rVV10 relaxation of a molecule in our DFT code, with the learned potential PET-MAD choosing the steps (8 atoms): 16 s on 8 vCPUs (AMD EPYC).", "r²SCAN+rVV10 single point of a molecule in our DFT code, with a search for lower electronic states (8 atoms): 25 s on 8 vCPUs (AMD EPYC).", "r²SCAN+rVV10 search for saddles and their ends in our DFT code, with the learned potential PET-MAD choosing the steps (152 atoms): 1,273 s on 16 vCPUs (AMD EPYC).", "rev-vdW-DF2 single point of a molecule in our DFT code, with a search for lower electronic states (8 atoms): 11 s on 8 vCPUs (AMD EPYC).", "RPBE single point of a molecule in our DFT code, with a search for lower electronic states (8 atoms): 6 s on 8 vCPUs (AMD EPYC).", "HSE06-D3(BJ) single point of a molecule in our DFT code, with a search for lower electronic states (8 atoms): 13 s on 8 vCPUs (AMD EPYC).", "rev-vdW-DF2 single point in our DFT code, with a search for lower electronic states (144 atoms): 69 s on 16 vCPUs (AMD EPYC).", "RPBE single point in our DFT code, with a search for lower electronic states (144 atoms): 60 s on 16 vCPUs (AMD EPYC).", "HSE06-D3(BJ) single point in our DFT code, with a search for lower electronic states (144 atoms): 22 s on one H200.", "rev-vdW-DF2 single points on 3 structures in our DFT code, with a search for lower electronic states (152 atoms): 204 s on 16 vCPUs (AMD EPYC).", "RPBE single points on 3 structures in our DFT code, with a search for lower electronic states (152 atoms): 188 s on 16 vCPUs (AMD EPYC).", "HSE06-D3(BJ) single points on 3 structures in our DFT code, with a search for lower electronic states (152 atoms): 68 s on one H200.", "r²SCAN+rVV10 force constants by finite differences in our DFT code, 4 runs (144 to 152 atoms): 450 to 2,168 s each on 16 vCPUs (AMD EPYC, Intel Xeon).", "r²SCAN+rVV10 force constants by finite differences in our DFT code (8 atoms): 80 s on 8 vCPUs (AMD EPYC)."]}